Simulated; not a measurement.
{"formula": "NiAu8Zn2", "space_group": "C2/m", "property": "plasma frequency and Fermi velocity", "method": {"name": "r²SCAN", "program": "The DFT code and BoltzTraP2 26.3.1", "known_error": "In our tests on 28 metals, its plasma frequencies missed the measured ones by 13% in the median and were mostly too high, most of all in the magnets Fe and FeSn, at 1.7 and 2.6 times the measured."}, "notes": ["The sums over the Fermi surface are at 300 K, without spin–orbit coupling. The plasma frequency is Drude's, unscreened. All electrons are taken to have one mean free path λ, which isn't calculated. Correlations that make electrons heavier are left out.", "These are the figures of the magnetic order that is given, and can change much with that order."], "caution": "Some of these results are doubtful; see the notes after them.", "values": {"plasma_frequency_eV": 5.74, "rms_fermi_velocity_1e5_m_per_s": 7.63, "resistivity_times_mean_free_path_1e-16_ohm_m2": 12.1, "lowest_plasma_frequency_eV": 5.03, "highest_plasma_frequency_eV": 6.18, "resistivity_times_mean_free_path_along_best_axis_1e-16_ohm_m2": 10.5, "resistivity_times_mean_free_path_along_worst_axis_1e-16_ohm_m2": 15.1}, "structure": {"cell": {"a": 14.279, "b": 4.093, "c": 6.438, "beta": 108.01}, "sites": [["Ni", "2a", 0, 0, 0], ["Au", "4i", 0.099, 0, 0.4522], ["Au", "4i", 0.1754, 0, 0.9189], ["Au", "4i", 0.3535, 0, 0.7962], ["Au", "4i", 0.4591, 0, 0.2612], ["Zn", "4i", 0.2804, 0, 0.3488]], "relaxed_in": "r²SCAN", "starting_structure": "a calculated one from the Alexandria database"}, "ground_state": {"method": "r²SCAN", "program": "dft", "energy_above_hull_meV_per_atom": 49, "magnetic_order": "antiferromagnetic", "kind_of_order_is_decided_in_this_method": false}, "notes_on_the_results": {"notes": ["The plasma frequency is 6.18 eV along b, 5.95 at 20° from [101] and 5.03 at 23° from [10−1], with a root mean square of 5.74. On their own k-mesh, these sums have 0.35 states per eV and atom at the Fermi level.", "The resistivity times λ is 10.5 × 10⁻¹⁶ Ω m² along b, 11.6 at 25° from [101] and 15.1 at 18° from [10−1], with a harmonic mean of 12.1.", "A check of the slopes at some points suggests that the interpolation makes the plasma frequency about 5% too low.", "The remaining notes are on the crystal's structure and ground state.", "The magnetic order is undecided, since the lowest states are too close to rank with confidence. Only some starts reach its moments, and DFT often gives such a metal moments that the real one lacks, so this one's may not be real."]}, "run_times": {"this_property": ["r²SCAN single point with band energies, 53 runs (22 atoms, 288 k-points, spin-polarised): from 67 s (bands at 64 k-points) to 7.0 min (bands at 320 k-points) on 16 vCPUs, summing to 2.6 h.", "BoltzTraP2, band interpolation and Boltzmann transport, 4 runs (22 atoms, 20 bands): from 5 s (64 irreducible k-points) to 20 s (1,180 irreducible k-points) on 4 vCPUs (Intel Xeon), summing to 50 s.", "BoltzTraP2, band interpolation and Boltzmann transport, 2 runs (22 atoms, 20 bands): 46 s (3,289 irreducible k-points) and 7.2 min (9,777 irreducible k-points) on 32 vCPUs.", "Together these used 46 vCPU-hours."]}}